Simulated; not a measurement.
{"formula": "SrSiTeO6", "space_group": "P312", "property": "quasiparticle band gap", "method": {"name": "G₀W₀ from r²SCAN, without phonons or spin–orbit coupling, but for the values that name the coupling", "program": "dft", "known_error": "In our tests on 25 oxides such as SnO₂, CaO and LaAlO₃, G₀W₀ from r²SCAN missed 12 measured band gaps by 0.4 eV on average, either way, and lay 0.3 above 13 edges of absorption."}, "notes": ["For the gap with spin–orbit coupling, each band edge is moved as the coupling moves it in r²SCAN.", "Excitons absorb light below this gap: by some tens of meV in a covalent semiconductor, by up to several tenths of an eV in an oxide, and by 1 to 4 eV where molecular ions or separate groups, such as NO₂⁻ or VO₄³⁻, hold them.", "The DFT code gives the quasiparticle levels, and our own scripts extrapolate them in plane waves and k-points and interpolate them onto a denser mesh of k-points.", "Coordinates of k are in the reciprocal axes of the conventional cell."], "caution": "Some of these results are doubtful; see the notes after them.", "structure": {"cell": {"a": 4.952, "c": 5.44}, "sites": [["Sr", "1a", 0, 0, 0], ["Si", "1d", "1/3", "2/3", 0.5], ["Te", "1f", "2/3", "1/3", 0.5], ["O", "6l", 0.0187, 0.3912, 0.6915]], "relaxed_in": "r²SCAN", "starting_structure": "a calculated one, made by putting other elements into a structure from the Materials Project or the Crystallography Open Database and relaxing it with the learned potential PET-OMat"}, "values": {"band_gap_eV": 6.59, "gap_type": "indirect", "valence_top_at": "near k = (0.67, −0.33, 0.25)", "conduction_bottom_at": "Γ", "least_direct_gap_eV": 6.79, "least_direct_gap_at": "Γ", "numerical_error_eV": 0.06, "quasiparticle_weight_at_valence_top": 0.79, "quasiparticle_weight_at_conduction_bottom": 0.84, "gap_between_the_same_states_in_r²SCAN_eV": 4.27, "gap_between_the_same_states_with_bare_exchange_eV": 14.1, "band_gap_with_spin_orbit_eV": 6.59, "least_direct_gap_with_spin_orbit_eV": 6.79}, "ground_state": {"method": "r²SCAN", "program": "dft", "energy_above_hull_meV_per_atom": 9, "band_gap_eV": 4.27, "band_gap_with_spin_orbit_eV": 4.27, "magnetic_order": "none"}, "notes_on_the_results": {"notes": ["Those differ slightly, which adds to the error of any difference between the runs, and can by itself fail a check.", "On 64 k-points, with the screening and the empty bands cut off at 100 eV, G₀W₀'s gap is an unconverged 6.39 eV. Extrapolating the mesh, from 24 and 64 points, changes that by 0.00 eV. Extrapolating the basis, by runs with harder PAW files and cutoffs of up to 260 eV on a coarser mesh, and by a remainder that is fitted to higher cutoffs in small cells, changes it by +0.20 eV. An edge lies between the mesh's points, where the correction is interpolated. The numerical error is about ±0.06 eV, mostly from the basis.", "Spin–orbit coupling changes r²SCAN's gap by under 0.02 eV."]}, "run_times": {"this_property": ["G₀W₀@r²SCAN quasiparticle energies with their ground state, 3 runs (9 atoms, 295 bands, 100 eV screening cutoff): from 9 s (2×2×2 k-mesh) to 57 s (4×4×4 k-mesh) on 4 vCPUs (Intel Xeon), summing to 95 s.", "G₀W₀@r²SCAN quasiparticle energies with their ground state, 3 runs (9 atoms, 2×2×2 k-mesh): from 44 s (315 bands, 105 eV screening cutoff) to 6.9 min (1,133 bands, 260 eV screening cutoff) on 4 vCPUs (Intel Xeon), summing to 9.5 min.", "r²SCAN single point with band energies, 2 runs (9 atoms, 81 k-points): 10 s (bands at 12 k-points) and 10 s (bands at 2 k-points) on 4 vCPUs (Intel Xeon).", "r²SCAN+SOC single point with band energies (9 atoms, 81 k-points, with a search for the band edges over many further k-points): 4 s on 16 vCPUs (AMD EPYC).", "Together these used 47 vCPU-minutes."]}}